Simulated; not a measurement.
{"formula": "RbTlCl2", "space_group": "P4/mmm", "property": "relaxed structure and formation energy", "method": {"name": "r²SCAN+rVV10", "program": "our DFT code"}, "notes": ["A learned potential took the relaxation's first steps, and DFT finished it. No distortion of lower symmetry was looked for, except any that an order of spins or orbitals brings, so the crystal may be unstable against one.", "The values with spin–orbit coupling rest on a further run, with no atom moved. All the others leave it out. In our tests on six compounds, our DFT code and VASP differed by 0.01 eV per atom on average in the coupling's effect on the formation energy.", "The hull is built from a list of measured and predicted phases of these elements, in the same method. Most of those were relaxed by a learned potential and then loosely by DFT, which in a few left the potential's cell as it was.", "Without spin–orbit coupling, which lowers free atoms of Tl, Pb, Bi and Po, the cohesive energy is too high.", "The formation energy is relative to bcc Rb, hcp Tl and Cl₂ molecules.", "Without spin–orbit coupling, the gap in r²SCAN+rVV10 of a halide of Tl or Pb is typically about 10% too narrow.", "With spin–orbit coupling a gap in r²SCAN+rVV10 is usually too narrow, so it needn't be nearer the real one than the gap without."], "values": {"formation_energy_eV_per_atom": -1.747, "energy_above_hull_meV_per_atom": 1, "cohesive_energy_eV_per_atom": 3.2, "band_gap_eV": 2.59, "gap_is_direct": false, "least_direct_gap_eV": 3.17, "density_g_per_cm3": 5.31, "volume_Å3_per_atom": 28.22, "magnetic_order": "none", "formation_energy_with_spin_orbit_eV_per_atom": -1.703, "band_gap_with_spin_orbit_eV": 2.25, "least_direct_gap_with_spin_orbit_eV": 2.83, "dimensions_of_bonding": 3, "is_polar": false, "nearest_neighbours_Å": {"Rb–Cl": 3.32, "Tl–Cl": 3.32}, "neighbours": {"Rb": "8 Cl at 3.32 Å, 2 Rb at 3.83 Å and 4 Tl at 3.84 Å [RbCl₈ cube]", "Tl": "8 Cl at 3.32 Å, 2 Tl at 3.83 Å and 4 Rb at 3.84 Å [TlCl₈ cube]", "Cl": "4 Rb at 3.32 Å and 4 Tl at 3.32 Å"}, "lowest_mixture_of_other_formulas": [{"formula": "RbCl", "space_group": "Pm-3m", "share_of_atoms": 0.5, "formation_energy_eV_per_atom": -2.282, "structure_is_from": "the Materials Project"}, {"formula": "TlCl", "space_group": "Pm-3m", "share_of_atoms": 0.5, "formation_energy_eV_per_atom": -1.214, "structure_is_from": "the Materials Project"}], "energy_above_that_mixture_meV_per_atom": 1}, "structure": {"cell": {"a": 5.429, "c": 3.83}, "sites": [["Rb", "1a", 0, 0, 0], ["Tl", "1c", 0.5, 0.5, 0], ["Cl", "2e", 0, 0.5, 0.5]], "relaxed_in": "r²SCAN+rVV10", "before_relaxation": {"source": "a calculated one from the Alexandria database", "space_group": "P4/mmm", "cell": {"a": 5.573, "c": 3.932}, "sites": [["Rb", "1a", 0, 0, 0], ["Tl", "1c", 0.5, 0.5, 0], ["Cl", "2e", 0, 0.5, 0.5]]}}, "notes_on_the_results": {"notes": ["Through its 8 Cl, Tl shares faces with 2 Tl, edges with 4 Tl, and corners with 8 Tl. That count leaves out Rb.", "The RbCl in the mixture lies 5 meV per atom below its usual form, which is in space group Fm-3m (COD 9009736).", "Another structure of this formula, one from OQMD in space group P4/mmm too but 18% larger in volume, lies 18 meV per atom above the crystal.", "No moments survive from a start with parallel spins.", "The band gap is indirect, from M to Z. The least direct gap lies at Z."], "on_the_method": {"known_error": "On compounds with a large volume per atom in our tests, it missed measured formation enthalpies by 0.06 eV per atom and volumes by 1.7% on average. Its competing phases and elements may have used any of our builds. Put on one zero, their energies agreed within 0.13 meV per atom in nine of ten, but about one magnetic run in fifty ended in another state."}}, "run_times": {"relaxation_and_ground_state": ["The learned potential PET-MAD, first guess at the structure, which DFT may not use (4 atoms): 10 s on 4 vCPUs (AMD EPYC).", "Our DFT code, r²SCAN+rVV10 single point, 3 runs (4 atoms): from 3 s (320 k-points) to 4 s (72 k-points, spin-polarised) on 4 vCPUs (AMD EPYC), summing to 10 s.", "Our DFT code, r²SCAN+rVV10 relaxation (4 atoms, 72 k-points, 5 steps): 4 s on 4 vCPUs (AMD EPYC).", "Our DFT code, r²SCAN+rVV10 single point with band energies, 2 runs (4 atoms, 72 k-points): 3 s (bands at 73 k-points) and 3 s (bands at 20 k-points) on 4 vCPUs (AMD EPYC).", "Our DFT code, r²SCAN+rVV10+SOC single point with band energies (4 atoms, 48 k-points, bands at 12 k-points): 4 s on 4 vCPUs (AMD EPYC).", "Our DFT code, r²SCAN+rVV10+SOC single point with band energies (4 atoms, 48 k-points, with a search for the band edges over many further k-points): 5 s on 16 vCPUs (Intel Xeon).", "Together these used 3.6 vCPU-minutes."]}}